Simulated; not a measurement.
{"formula": "Sr2CrO5", "space_group": "C2/m", "property": "refractive index and optical absorption", "method": {"name": "r²SCAN by independent particles, moved to HSE06's gap, without excitons, local fields, phonons or spin–orbit coupling", "program": "dft", "known_error": "In our tests on 54 crystals with direct gaps over 1.2 eV, it missed the refractive index measured below the gap by 3% on average, while Abbe numbers were about a quarter too high, and absorption near the edge was often only half the measured."}, "notes": ["The chromate ion also absorbs light below this gap, by an excitation within the ion, so the gap is no edge of absorption. The onsets and the Abbe number are then too high, and the index too low.", "The onsets share the error of HSE06's gap. We have no test on chromates, and in our tests on 35 oxides of other early transition metals with wide gaps, HSE06 lay 1.0 eV above the measured edge of absorption on average.", "Coordinates of k are in the reciprocal axes of the conventional cell."], "values": {"refractive_index_at_long_wavelengths": 2.02, "electronic_permittivity": 4.08, "refractive_index_at_589_nm": 2.23, "refractive_index_at_589_nm_by_polarisation": {"nearly perpendicular to the bc plane": 2.19, "along b": 2.22, "at 7° from c": 2.29}, "birefringence_at_long_wavelengths": 0.058, "birefringence_at_589_nm": 0.095, "abbe_number": null, "onset_of_direct_absorption_at_1_per_μm_eV": 2.17, "onset_above_band_gap_eV": 0.04, "onset_of_direct_absorption_at_10_per_μm_eV": 2.85, "direct_absorption_at_589_nm_per_μm": 0, "efficiency_of_an_ideal_solar_cell_0.5_μm_thick_by_direct_absorption_percent": 18.1}, "structure": {"cell": {"a": 13.186, "b": 5.84, "c": 7.247, "beta": 112.35}, "sites": [["Sr", "4i", -0.0025, 0, 0.2423], ["Sr", "4i", 0.3508, 0, 0.8909], ["Cr", "4i", 0.3226, 0, 0.3567], ["O", "4g", 0, 0.2481, 0], ["O", "4i", 0.2018, 0, 0.3695], ["O", "4i", 0.4139, 0, 0.5836], ["O", "8j", 0.1659, 0.2699, 0.7689]], "relaxed_in": "r²SCAN", "starting_structure": "a calculated one from the Open Quantum Materials Database"}, "ground_state": {"method": "r²SCAN", "program": "dft", "energy_above_hull_meV_per_atom": 61, "magnetic_order": "none"}, "notes_on_the_results": {"notes": ["Every transition is moved up by 1.03 eV, which makes the least direct gap 2.14 eV, as in HSE06. That is also its band gap, to within 0.02 eV.", "The transition across r²SCAN's least direct gap, at the zone-boundary point k = (1, 0, −0.5), is forbidden or nearly so: its Kane energy 2|p|²/m is under 0.01 eV. The first transition at that point whose mean Kane energy is 1 eV or more lies 2.57 eV higher.", "Some polarisation reaches 1 per μm at 2.15 eV, and at 2.31 eV all of them do, a spread of 0.16 eV. The first polarisation lies at 33° from c and the last at 46° from a, 80° apart.", "Up to 9 eV, the mean ε₂, smoothed, has peaks of 2.4 at 3.0 eV, 6.8 at 4.8 eV, 3.6 at 6.6 eV and 6.1 at 8.2 eV.", "The mean index rises by 0.0529 from 656 to 486 nm, for an Abbe number of 23.4, which doesn't count, since the crystal absorbs at or near those wavelengths.", "Sunlight (AM1.5G) offers 11.9 mA/cm² above the band gap of 2.13 eV, of which a film 500 nm thick on a mirror, with no reflection at its front, absorbs 10.8. With only the radiative loss of a perfect absorber with that gap, a film's efficiency would be 18.1%.", "The remaining notes are on the crystal's structure and ground state.", "At its size, the gap in r²SCAN is typically 20 to 40% too narrow, by our tests, and can be under half the real one."]}, "run_times": {"this_property": ["HSE06 single point with band energies (16 atoms, 60 k-points, bands at 10 k-points): 31 s on 16 vCPUs (AMD EPYC).", "r²SCAN single point with independent-particle optics, 2 runs (16 atoms, 60 k-points): 26 s (1 k-point for the optics, 52 empty bands) and 5.5 min (84 empty bands) on 4 vCPUs (AMD EPYC).", "Together these used 32 vCPU-minutes."]}}